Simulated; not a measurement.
{"formula": "SrCaNiF6", "space_group": "P-31c", "property": "magnetic ordering temperature, exchange couplings and magnons", "method": {"name": "r²SCAN+U (U = 2.4 eV on Ni) fit to collinear orders' energies, with a classical Monte Carlo", "program": "The DFT code and UppASD 6.0.2", "known_error": "On oxides and fluorides with a U it was mostly too low, and came within a quarter of the measured ordering temperature for 7 of 9 in our first test but only 1 of 11 in a second, where it gave 0.1 to 2 times the measured one, and it was far too high for a ferromagnetic iodide."}, "notes": ["These values belong to the calculated collinear order, which may well not be the real one, and another order would have others.", "The couplings are from the energies of collinear orders, with the relaxed crystal held. 10 runs were made, in cells of up to 36 atoms. The k-meshes have 16 to 48 points.", "The model leaves out anisotropy, which can hold a collinear order against a small gain.", "The Curie–Weiss temperature is much rougher than an ordering temperature, and can have the wrong sign where couplings compete.", "A coupling's neighbours are the number of such pairs that an atom of its first site has, on average.", "With the same couplings, quantum spins S would have mean-field and Curie–Weiss temperatures (S + 1)/S times as large as these classical ones.", "With a U the couplings and magnons may still be too strong. Classical spins order too low, which can hide that in the temperature.", "The remaining notes are on the crystal's structure and ground state.", "In our tests on five chlorides and bromides, the gap in r²SCAN with a U was up to 1.5 eV too narrow. We have tested no fluoride, whose gap may be several eV too narrow.", "r²SCAN+U can choose the wrong magnetic order, or give one to a crystal that really has none."], "caution": "Some of these results are doubtful; see the notes after them.", "structure": {"cell": {"a": 5.57, "c": 10.249}, "sites": [["Sr", "2b", 0, 0, 0], ["Ca", "2c", "1/3", "2/3", 0.25], ["Ni", "2d", "2/3", "1/3", 0.25], ["F", "12i", 0.0311, 0.3689, 0.6397]], "relaxed_in": "r²SCAN+U (U = 2.4 eV on Ni)", "starting_structure": "a calculated one from the Alexandria database"}, "values": {"curie_temperature_K": null, "mean_field_temperature_K": null, "curie_weiss_temperature_K": -0.11, "model_keeps_the_order": false, "magnon_bandwidth_meV": null, "mean_spins_with_what_they_induce_μB": {"Ni": 2.0}, "chief_couplings": [{"pair": "Ni–Ni", "distance_Å": 5.57, "neighbours": 6, "J_meV": 0.0}, {"pair": "Ni–Ni", "distance_Å": 6.05, "neighbours": 6, "J_meV": 0.0}, {"pair": "Ni–Ni", "distance_Å": 8.22, "neighbours": 6, "J_meV": -0.01}]}, "ground_state": {"method": "r²SCAN+U", "program": "dft", "energy_above_hull_meV_per_atom": 71, "magnetic_order": "ferromagnetic", "kind_of_order_is_decided_in_this_method": false}, "notes_on_the_results": {"notes": ["They are fitted to E = −Σ J e·e over pairs of unit vectors, so a positive J favours parallel spins. There are 3 couplings, out to 8.2 Å, which take in those of longer bonds. The fit misses the energies by 0.00 meV per spin, where those energies span 0.07 meV per spin.", "All of one atom's couplings add up to: Ni −0.03 meV.", "Cooled in UppASD, the model ends in another collinear order, 0.04 meV per spin below this order. In that state the Ni–Ni pairs at 5.57 Å that are parallel in this order have a mean cosine of −0.33, and the Ni–Ni pairs at 8.22 Å that are parallel in this order have a mean cosine of −1.00.", "In a classical Monte Carlo (UppASD) the cooled state orders at 0.17 K, against 0.24 K in mean field. Since that state isn't the collinear order that was calculated, neither of its temperatures is given as a value. The order's stiffness depends on distant couplings, which stand in for all longer ones, so the Monte Carlo's figure is rough.", "The remaining notes are on the crystal's structure and ground state.", "The magnetic order is undecided, since the lowest states are too close to rank with confidence."]}, "run_times": {"this_property": ["r²SCAN+U single point, 2 runs (18 atoms, 48 k-points, spin-polarised): 15 to 17 s each on 4 vCPUs (AMD EPYC).", "r²SCAN+U single point, 8 runs (36 atoms, spin-polarised): from 10 s to 17 s (both of those: 16 k-points) on 16 vCPUs (AMD EPYC), summing to 1.8 min.", "UppASD, classical Heisenberg Monte Carlo temperature scan with the model's ground state (2 spins and 18 couplings per cell, supercells of some thousands of spins): 18 s on 16 vCPUs (Intel Xeon).", "Together these used 36 vCPU-minutes."]}}